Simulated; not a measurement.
{"formula": "BiSc4N2S", "space_group": "P-6m2", "property": "plasma frequency and Fermi velocity", "method": {"name": "r²SCAN", "program": "The DFT code and BoltzTraP2 26.3.1", "known_error": "In our tests on 28 metals, its plasma frequencies missed the measured ones by 13% in the median and were mostly too high, most of all in the magnets Fe and FeSn, at 1.7 and 2.6 times the measured."}, "notes": ["BoltzTraP2 interpolated the bands from 120 irreducible k-points. The sums over the Fermi surface are at 300 K, without spin–orbit coupling. The plasma frequency is Drude's, unscreened. All electrons are taken to have one mean free path λ, which isn't calculated. Correlations that make electrons heavier are left out."], "values": {"plasma_frequency_eV": 3.85, "rms_fermi_velocity_1e5_m_per_s": 4.11, "resistivity_times_mean_free_path_1e-16_ohm_m2": 15.0, "lowest_plasma_frequency_eV": 1.69, "highest_plasma_frequency_eV": 4.56, "resistivity_times_mean_free_path_along_best_axis_1e-16_ohm_m2": 11.1, "resistivity_times_mean_free_path_along_worst_axis_1e-16_ohm_m2": 52.0}, "structure": {"cell": {"a": 3.375, "c": 12.992}, "sites": [["Bi", "1a", 0, 0, 0], ["Sc", "2g", 0, 0, 0.3661], ["Sc", "2h", "1/3", "2/3", 0.1875], ["N", "2i", "2/3", "1/3", 0.2739], ["S", "1d", "1/3", "2/3", 0.5]], "relaxed_in": "r²SCAN", "starting_structure": "a calculated one from the Open Quantum Materials Database"}, "ground_state": {"method": "r²SCAN", "program": "dft", "energy_above_hull_meV_per_atom": 134, "magnetic_order": "none"}, "notes_on_the_results": {"notes": ["The plasma frequency is 4.56 eV in the ab plane and 1.69 along c, with a root mean square of 3.85. On their own k-mesh, these sums have 0.54 states per eV and atom at the Fermi level.", "The resistivity times λ is 11.1 × 10⁻¹⁶ Ω m² in the ab plane and 52.0 along c, with a harmonic mean of 15.0."]}, "run_times": {"this_property": ["r²SCAN single point with band energies, 2 runs (8 atoms, 432 k-points): 20 s (bands at 72 k-points) and 50 s (bands at 120 k-points) on 4 vCPUs (Intel Xeon).", "r²SCAN single point with band energies (8 atoms, 432 k-points, bands at 320 k-points): 26 s on 16 vCPUs (Intel Xeon).", "BoltzTraP2, band interpolation and Boltzmann transport, 2 runs (8 atoms, 5 bands): 6 s (72 irreducible k-points) and 8 s (120 irreducible k-points) on 4 vCPUs (AMD EPYC).", "Together these used 13 vCPU-minutes."]}}